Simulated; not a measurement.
{"formula": "Sc2TeS2", "space_group": "Immm", "property": "point defect", "of": {"defect": "Pr on Sc's site"}, "method": {"name": "HSE06 supercell at one k-point, with the atoms held where r²SCAN+rVV10 left them after a search in PBEsol, and corrected for its size, with the 4f electrons of Pr held in the core, as many as Pr³⁺ has", "program": "VASP 6.6.1, with our DFT code for the band gap and the permittivities, and pydefect 0.10.1 for the correction", "known_error": "This sort of defect wasn't checked systematically, but donors' levels deeper than 0.1 eV were 0.3 eV from measured ones on average, and anion vacancies' 0.5 eV; any level at which the 4f shell of Pr gains or loses an electron is missing, and so is any charge that needs one."}, "notes": ["Charges from +2 to −2 were calculated, in a supercell of 50 atoms whose images lie 10.9 Å apart. There, at one mean-value k-point, away from Γ, VASP relaxed 16 defect structures with PBEsol, and then, with r²SCAN+rVV10, the best at each charge that the defect held. A relaxation stops, often at its first step in the second functional, once it is predicted to gain under 4 meV more in the first or 8 meV in the second, and that gain is counted. One that runs out of steps may have up to 50 meV left. The size correction (after Kumagai and Oba) uses a static permittivity of 17 to 24 by axis.", "The 4f electrons of Pr are held in the core, so any band edge, level or trapping that they would bring is left out.", "An electron that might trap itself beside it wasn't sought. Only the nearest neighbours are listed, so longer bonds may be left out.", "The remaining notes are on the crystal's structure and ground state.", "Without spin–orbit coupling, a narrow gap in r²SCAN+rVV10 of a compound of Sb, Te, Hg or Tl can be too wide as well as too narrow."], "structure": {"cell": {"a": 3.9, "b": 5.079, "c": 12.531}, "sites": [["Sc", "4i", 0, 0, 0.1707], ["Te", "2b", 0, 0.5, 0.5], ["S", "4j", 0.5, 0, 0.3044]], "relaxed_in": "r²SCAN+rVV10", "starting_structure": "a calculated one, made by putting other elements into a structure from the Materials Project or the Crystallography Open Database and relaxing it with the learned potential PET-OMat"}, "values": {"host_band_gap_eV": 1.53, "stable_charges": [0], "transition_levels": []}, "ground_state": {"method": "r²SCAN+rVV10", "program": "our DFT code", "energy_above_hull_meV_per_atom": 25, "magnetic_order": "none"}, "notes_on_the_results": {"notes": ["VASP then ran HSE06 on one of the defect's structures and on the perfect cell, with the atoms held. Those are the states that were stable in r²SCAN or might become so, and the hybrid hasn't tested any other charge. The valence-band top is the perfect cell's highest level, moved by r²SCAN's step from its k-point to the true top, and the gap of 1.5 eV is HSE06's by our DFT code. These values leave out spin–orbit coupling, which narrows the ground state's gap by 0.08 eV.", "The defect is neutral at every Fermi level, with no level found in the gap. No positive state was found to be stable in the gap. No negative state was found to be stable in the gap.", "Counting from the valence-band top, the study from r²SCAN+rVV10's energies, in the same gap, has no level in the gap.", "At a charge of 0, it has 4 S at 2.72 to 2.83 Å and 2 Te at 3.00 Å, where Sc had 4 S at 2.57 Å and 2 Te at 2.89 Å."]}, "run_times": {"this_property": ["Our DFT code, r²SCAN single point, 2 runs (5 atoms): 5 s (72 k-points) and 12 s (320 k-points) on 4 vCPUs (AMD EPYC).", "Our DFT code, r²SCAN single point with band energies, 3 runs (5 atoms, 72 k-points): from 7 s (bands at 12 k-points) to 46 s (bands at 109 k-points) on 4 vCPUs, summing to 61 s.", "Our DFT code, HSE06 single point with band energies (5 atoms, 144 k-points, bands at 6 k-points): 1.8 min on 16 vCPUs (Intel Xeon).", "Our DFT code, r²SCAN single point with band energies (5 atoms, 243 k-points, bands at 4 k-points): 4 s on 4 vCPUs (AMD EPYC 9R45).", "Our DFT code, r²SCAN DFPT Γ-point phonons, permittivity and Born charges with their ground state (5 atoms, 144 k-points, 576-point k-mesh for the density and further k-points of its own for the field's response): 1.9 min on 4 vCPUs (Intel Xeon Platinum 8375C).", "pydefect, finite-size charge corrections, 17 runs: 2 to 8 s each on 4 vCPUs (AMD EPYC), summing to 54 s.", "Its runs, timed or not, include those on the perfect crystal, and the semilocal search for the defect's structures."]}}